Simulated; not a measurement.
{"formula": "Zn3Ga13", "space_group": "Cm", "property": "plasma frequency and Fermi velocity", "method": {"name": "r²SCAN", "program": "The DFT code and BoltzTraP2 26.3.1", "known_error": "In our tests on 28 metals, its plasma frequencies missed the measured ones by 13% in the median and were mostly too high, most of all in the magnets Fe and FeSn, at 1.7 and 2.6 times the measured."}, "notes": ["BoltzTraP2 interpolated the bands from 12690 irreducible k-points. The sums over the Fermi surface are at 300 K, without spin–orbit coupling. The plasma frequency is Drude's, unscreened. All electrons are taken to have one mean free path λ, which isn't calculated. Correlations that make electrons heavier are left out."], "values": {"plasma_frequency_eV": 8.28, "rms_fermi_velocity_1e5_m_per_s": 11.1, "resistivity_times_mean_free_path_1e-16_ohm_m2": 8.52, "lowest_plasma_frequency_eV": 8.03, "highest_plasma_frequency_eV": 8.54, "resistivity_times_mean_free_path_along_best_axis_1e-16_ohm_m2": 7.94, "resistivity_times_mean_free_path_along_worst_axis_1e-16_ohm_m2": 9.01}, "structure": {"cell": {"a": 10.579, "b": 10.178, "c": 5.401, "beta": 104.82}, "sites": [["Zn", "2a", 0, 0, 0], ["Zn", "2a", 0.0005, 0, 0.5028], ["Zn", "2a", 0.231, 0, 0.3676], ["Ga", "2a", 0.2394, 0, 0.8725], ["Ga", "2a", 0.4993, 0, 0.4975], ["Ga", "2a", 0.5022, 0, -0.0003], ["Ga", "2a", 0.771, 0, 0.6374], ["Ga", "2a", 0.7715, 0, 0.1374], ["Ga", "4b", 0.2251, 0.238, 0.1152], ["Ga", "4b", 0.2237, 0.2381, 0.6127], ["Ga", "4b", 0.486, 0.255, 0.2429], ["Ga", "4b", 0.4849, 0.2532, 0.7428]], "relaxed_in": "r²SCAN", "starting_structure": "a calculated one from the Alexandria database"}, "ground_state": {"method": "r²SCAN", "program": "dft", "energy_above_hull_meV_per_atom": 103, "magnetic_order": "none"}, "notes_on_the_results": {"notes": ["The plasma frequency is 8.54 eV at 15° from c, 8.27 at 15° from the normal to the bc plane and 8.03 along b, with a root mean square of 8.28. On their own k-mesh, these sums have 0.38 states per eV and atom at the Fermi level.", "The resistivity times λ is 7.94 × 10⁻¹⁶ Ω m² at 6° from c, 8.67 at 6° from the normal to the bc plane and 9.01 along b, with a harmonic mean of 8.52."]}, "run_times": {"this_property": ["r²SCAN single point with band energies, 20 runs (16 atoms, 180 k-points): from 30 s (bands at 93 k-points) to 2.8 min (bands at 1,586 k-points) on 16 vCPUs, summing to 39 min.", "BoltzTraP2, band interpolation and Boltzmann transport, 4 runs (16 atoms, 11 bands): from 13 s (93 irreducible k-points) to 29 s (1,581 irreducible k-points) on 4 vCPUs, summing to 87 s.", "BoltzTraP2, band interpolation and Boltzmann transport, 2 runs (16 atoms, 11 bands): 76 s (4,278 irreducible k-points) and 11 min (12,690 irreducible k-points) on 32 vCPUs (AMD EPYC).", "Together these used 17 vCPU-hours."]}}